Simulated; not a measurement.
{"formula": "Na8Cu5O10", "space_group": "Cm", "property": "relaxed structure and formation energy", "method": {"name": "r²SCAN", "program": "dft", "known_error": "On oxides and halides in our tests, it missed measured formation enthalpies by 0.07 eV per atom and volumes by 1% on average. Its competing phases and elements may have used any of our builds. Put on one zero, their energies agreed within 0.13 meV per atom in nine of ten, but about one magnetic run in fifty ended in another state."}, "notes": ["A learned potential took the relaxation's first steps, and DFT finished it. No distortion of lower symmetry was looked for, except any that an order of spins or orbitals brings, so the crystal may be unstable against one.", "The hull is built from a list of measured and predicted phases of these elements, in the same method. Most of those were relaxed by a learned potential and then loosely by DFT, which in a few left the potential's cell as it was.", "In our tests the cohesive energies of 22 transition metals missed by 0.4 eV per atom on average, and a compound carries its elements' errors in proportion.", "A label such as Na1 counts that element's sites, in the structure's order.", "The formation energy is relative to bcc Na, fcc Cu and O₂ molecules.", "Our list of phases has no other structure of this formula, so none was compared.", "Its gap is called direct or indirect in the zone of the magnetic cell, which is twice as large as the crystal's primitive cell and folds its bands.", "r²SCAN can choose the wrong magnetic order, or give one to a crystal that really has none."], "caution": "Some of these results are doubtful; see the notes after them.", "values": {"formation_energy_eV_per_atom": -1.226, "energy_above_hull_meV_per_atom": 0, "cohesive_energy_eV_per_atom": 3.68, "band_gap_eV": 0.34, "gap_is_direct": false, "least_direct_gap_eV": 0.37, "density_g_per_cm3": 3.67, "volume_Å3_per_atom": 13.03, "magnetic_order": "antiferromagnetic", "kind_of_order_is_decided_in_this_method": true, "net_moment_μB_per_formula_unit": 0.0, "dimensions_of_bonding": 3, "is_polar": true, "nearest_neighbours_Å": {"Cu–O": 1.82, "Na–O": 2.28}, "neighbours": {"Na1": "4 O (2 at 2.31 and 2 at 2.45 Å) [NaO₄, with angles of 69, 94, 106 and 140°]", "Na2 and Na5": "5 O at 2.28 to 2.60 Å", "Na3": "5 O (4 at 2.28 to 2.60 and 1 at 3.01 Å), 1 Cu at 2.76 Å and 2 Na at 2.80 and 2.95 Å [1 more O at 3.21 Å]", "Na4": "5 O (4 at 2.28 to 2.36 and 1 at 2.66 Å) [distorted NaO₅ square pyramid]", "Cu1 and Cu2": "4 O at 1.92 to 1.94 Å [CuO₄ square, angles 81 to 102°]", "Cu3": "4 O at 1.82 to 1.86 Å [CuO₄ square, angles 86 to 93°]", "O1, O4 and O6": "2 Cu at 1.83 to 1.94 Å (92 to 95° apart) and 4 Na at 2.30 to 2.60 Å", "O2": "2 Cu at 1.93 Å (91° apart) and 5 Na (1 at 2.31, 2 at 2.60 and 2 at 2.66 Å)", "O3": "2 Cu at 1.84 and 1.93 Å (96° apart) and 4 Na (3 at 2.28 to 2.34 and 1 at 3.01 Å)", "O5": "2 Cu at 1.82 and 1.93 Å (97° apart) and 3 Na (2 at 2.28 and 1 at 2.30 Å)"}, "shortest_distances_of_other_pairs_Å": {"Na–Cu": 2.69, "Cu–Cu": 2.76}, "lowest_mixture_of_other_formulas": [{"formula": "Na5Cu3O6", "space_group": "P2_1/c", "share_of_atoms": 0.609, "formation_energy_eV_per_atom": -1.229, "structure_is_from": "the Materials Project"}, {"formula": "Na3Cu2O4", "space_group": "P2_1/c", "share_of_atoms": 0.391, "formation_energy_eV_per_atom": -1.22, "structure_is_from": "the Materials Project"}], "energy_above_that_mixture_meV_per_atom": -1}, "structure": {"cell": {"a": 8.219, "b": 13.892, "c": 5.648, "beta": 111.67}, "sites": [["Na", "2a", 0, 0, 0], ["Na", "2a", 0.4305, 0, 0.9373], ["Na", "4b", 0.1119, 0.1337, 0.6834], ["Na", "4b", 0.1728, 0.3881, 0.7212], ["Na", "4b", 0.4386, 0.2195, 0.94], ["Cu", "2a", 0.323, 0, 0.364], ["Cu", "4b", 0.2912, 0.4006, 0.304], ["Cu", "4b", 0.2991, 0.1989, 0.3342], ["O", "2a", 0.7342, 0, 0.0511], ["O", "2a", 0.8732, 0, 0.56], ["O", "4b", 0.2361, 0.29, 0.08], ["O", "4b", 0.263, 0.0996, 0.1064], ["O", "4b", 0.3391, 0.2994, 0.5553], ["O", "4b", 0.3648, 0.108, 0.5936]], "relaxed_in": "r²SCAN", "before_relaxation": {"source": "a calculated one from the Materials Project", "space_group": "Cm", "cell": {"a": 8.185, "b": 13.91, "c": 5.645, "beta": 111.82}, "sites": [["Na", "2a", 0, 0, 0], ["Na", "2a", 0.4288, 0, 0.9413], ["Na", "4b", 0.1156, 0.1376, 0.6905], ["Na", "4b", 0.1731, 0.3895, 0.7261], ["Na", "4b", 0.4416, 0.2197, 0.9456], ["Cu", "2a", 0.3233, 0, 0.3685], ["Cu", "4b", 0.2912, 0.4005, 0.3093], ["Cu", "4b", 0.3006, 0.1991, 0.3385], ["O", "2a", 0.735, 0, 0.0576], ["O", "2a", 0.865, 0, 0.5641], ["O", "4b", 0.2395, 0.2909, 0.0832], ["O", "4b", 0.2635, 0.099, 0.1105], ["O", "4b", 0.3397, 0.2999, 0.5614], ["O", "4b", 0.3656, 0.1074, 0.5988]]}}, "measured": ["The measured magnetic order is antiferromagnetic, with collinear moments whose size is modulated incommensurately, at 1.4 K, by neutron diffraction, on a powder (Raichle et al., arXiv:0808.1009, 2008).", "The measured Néel temperature is 23 K, by magnetic susceptibility, on a powder (Raichle et al., arXiv:0808.1009, 2008).", "A real order can be non-collinear, or repeat over a longer distance than any of the few arrangements that are calculated."], "notes_on_the_results": {"notes": ["Through its 4 to 5 O, each Na shares a face with 0 to 1 Na, edges with 4 to 7 Na and 1 to 2 Cu, and corners with 1 to 4 Na (Na–O–Na 83 to 159°) and 6 Cu. Through their 4 O, Cu1 and Cu2 each share edges with 3 Na and 2 Cu, and corners with 10 Na. Through its 4 O, Cu3 shares edges with 3 Na and 2 Cu, and corners with 9 Na.", "The relaxed crystal is itself among the listed phases, one from the Materials Project, and the Materials Project or the COD lists a sample in its space group.", "Without a U, the gap in r²SCAN of a compound with moments on an open d shell can be several times too narrow."]}, "run_times": {"relaxation_and_ground_state": ["The learned potential PET-MAD, first guess at the structure, which DFT may not use (23 atoms): 9 s on 4 vCPUs (AMD EPYC).", "r²SCAN single point (23 atoms, 36 k-points, spin-polarised): 34 s on 4 vCPUs (AMD EPYC).", "r²SCAN single point, 21 runs: from 21 s (23 atoms, 175 k-points, light settings) to 2.6 min (46 atoms, 160 k-points, spin-polarised) on 16 vCPUs, summing to 26 min.", "r²SCAN relaxation, 3 runs (spin-polarised): from 39 s (23 atoms, 75 k-points, 5 steps) to 1.8 min (23 atoms, 175 k-points, 9 steps) on 16 vCPUs (AMD EPYC), summing to 4.2 min.", "r²SCAN single point with band energies, 2 runs (46 atoms, 160 k-points, spin-polarised): 2.7 min (bands at 26 k-points) and 4.2 min (bands at 65 k-points) on 16 vCPUs (AMD EPYC).", "Together these used 9.9 vCPU-hours."]}}